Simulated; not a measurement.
{"formula": "Pd3InSb2", "space_group": "Cmcm", "property": "Mössbauer parameters", "of": {"nucleus": "121Sb"}, "method": {"name": "r²SCAN", "program": "dft", "known_error": "In our tests its isomer shifts missed 16 measured ones by 0.5 mm/s on average, and its quadrupole couplings missed 83 measured ones of various elements, three of them Sb's, by 10% in the median."}, "notes": ["The parameters are for atoms at rest. Velocities are for the γ ray of 37.13 keV. The coupling is eQVzz, for the ground level's tabulated quadrupole moment Q of −543 mb (Stone, IAEA, INDC(NDS)-0833, 2021).", "The isomer shift is against InSb, from the density at the nucleus by a straight line that is fitted to the measured shifts of 16 sites. In our tests that line put InSb itself at +0.47 mm/s, and not at zero. How well it ranks similar crystals hasn't been tested.", "Spin–orbit coupling is left out, which can move the gradients at and beside In and Sb. In our tests it moved some heavy elements' by next to nothing, and Bi's in Bi₂Se₃ by over half."], "caution": "Some of these results are doubtful; see the notes after them.", "structure": {"cell": {"a": 12.297, "b": 6.941, "c": 5.711}, "sites": [["Pd", "4a", 0, 0, 0], ["Pd", "8e", 0.327, 0, 0], ["In", "4c", 0, 0.3487, 0.25], ["Sb", "8g", 0.1614, 0.8307, 0.25]], "relaxed_in": "r²SCAN", "starting_structure": "a calculated one from the Alexandria database"}, "values": {"sites": {"Sb": {"isomer_shift_mm_per_s": 0.07, "quadrupole_coupling_mm_per_s": -0.98, "Vzz_1e21_V_per_m2": 2.24, "asymmetry": 0.73, "Vzz_axis": "along c"}}}, "ground_state": {"method": "r²SCAN", "program": "dft", "energy_above_hull_meV_per_atom": 0, "magnetic_order": "none"}, "notes_on_the_results": {"notes": ["At Sb, a coarser mesh of k-points changes the quadrupole coupling by 0.21 mm/s.", "By Löwdin's projections, Sb's valence shell holds 1.64 s and 3.29 p electrons, of which the p orbital along the axis of Vzz holds 1.10 electrons, and the two across it 1.10 each on average. These counts move charge from anions to cations, so they compare only between sites with like neighbours, and to about 0.03 electron. In our tests an imbalance of under 0.2 electron followed the gradient poorly. In a few test crystals an s electron was worth about −19 mm/s of shift, and a p electron +1."]}, "run_times": {"this_property": ["r²SCAN single point with electric field gradients (12 atoms, 891 k-points): 15 s on 16 vCPUs (AMD EPYC).", "r²SCAN single point with electric field gradients (12 atoms, 360 k-points): 34 s on 4 vCPUs (AMD EPYC).", "r²SCAN single point (12 atoms, 360 k-points): 41 s on 4 vCPUs (AMD EPYC).", "Together these used 9.0 vCPU-minutes."]}}